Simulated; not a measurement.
{"formula": "La4SnSb2", "space_group": "I-42d", "property": "Mössbauer parameters", "of": {"nucleus": "121Sb"}, "method": {"name": "r²SCAN+rVV10", "program": "dft", "known_error": "In our tests its isomer shifts missed 16 measured ones by 0.5 mm/s on average, and its quadrupole couplings missed 83 measured ones of various elements, three of them Sb's, by 10% in the median."}, "notes": ["The parameters are for atoms at rest. Velocities are for the γ ray of 37.13 keV. The coupling is eQVzz, for the ground level's tabulated quadrupole moment Q of −543 mb (Stone, IAEA, INDC(NDS)-0833, 2021).", "The isomer shift is against InSb, from the density at the nucleus by a straight line that is fitted to the measured shifts of 16 sites. In our tests that line put InSb itself at +0.47 mm/s, and not at zero. How well it ranks similar crystals hasn't been tested.", "Spin–orbit coupling is left out, which can move the gradients at and beside Sn and Sb. In our tests it moved some heavy elements' by next to nothing, and Bi's in Bi₂Se₃ by over half."], "values": {"sites": {"Sb": {"isomer_shift_mm_per_s": 1.22, "quadrupole_coupling_mm_per_s": -3.22, "Vzz_1e21_V_per_m2": 7.35, "asymmetry": 0.21, "Vzz_axis": "at right angles to c"}}}, "structure": {"cell": {"a": 9.708, "c": 9.724}, "sites": [["La", "16e", 0.0695, 0.1789, 0.3039], ["Sn", "4a", 0, 0, 0], ["Sb", "8d", 0.3751, 0.25, 0.125]], "relaxed_in": "r²SCAN+rVV10", "starting_structure": "a calculated one from the Materials Project"}, "ground_state": {"method": "r²SCAN+rVV10", "program": "dft", "energy_above_hull_meV_per_atom": 1, "magnetic_order": "none"}, "notes_on_the_results": {"notes": ["By Löwdin's projections, Sb's valence shell holds 1.52 s and 3.79 p electrons, of which the p orbital along the axis of Vzz holds 1.25 electrons, and the two across it 1.27 each on average. These counts move charge from anions to cations, so they compare only between sites with like neighbours, and to about 0.03 electron. In our tests an imbalance of under 0.2 electron followed the gradient poorly. In a few test crystals an s electron was worth about −19 mm/s of shift, and a p electron +1."]}, "run_times": {"this_property": ["r²SCAN+rVV10 single point with electric field gradients, 2 runs (14 atoms): 21 s (192 k-points) and 37 s (8×8×8 k-mesh) on 16 vCPUs (AMD EPYC).", "r²SCAN+rVV10 single point (14 atoms, 192 k-points): 27 s on 16 vCPUs (AMD EPYC).", "Together these used 23 vCPU-minutes."]}}